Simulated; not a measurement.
{"formula": "Ti2Se3", "space_group": "C2/m", "property": "altermagnetism and spin splitting", "method": {"name": "r²SCAN", "program": "dft", "known_error": "Its classing of a given order agreed with a second analysis for all 137 antiferromagnets in our tests, so it is as sure as the calculated order and structure."}, "notes": ["The remaining notes are on the crystal's structure and ground state.", "Without a U, r²SCAN can turn an insulating sulfide or selenide with moments into a metal, as r²SCAN did GaV₄S₈ in our tests, though most such metals had no gap in HSE06 either.", "r²SCAN can give a metal moments that are too large, or that the real one lacks, and can choose the wrong order."], "caution": "The crystal's structure or ground state is in some doubt; see the notes after the results.", "structure": {"cell": {"a": 6.271, "b": 10.864, "c": 6.389, "beta": 108.52}, "sites": [["Ti", "2a", 0, 0, 0], ["Ti", "2d", 0, 0.5, 0.5], ["Ti", "4g", 0, 0.3235, 0], ["Se", "4i", 0.2557, 0, 0.758], ["Se", "8j", 0.2491, 0.1676, 0.257]], "relaxed_in": "r²SCAN", "starting_structure": "a calculated one from the Open Quantum Materials Database"}, "values": {"is_altermagnet": false, "largest_spin_moment_within_a_sphere_μB": 0.71}, "ground_state": {"method": "r²SCAN", "program": "dft", "energy_above_hull_meV_per_atom": 35, "magnetic_order": "antiferromagnetic", "kind_of_order_is_decided_in_this_method": false}, "notes_on_the_results": {"notes": ["In the calculated order, spins are opposed in half of the Ti3–Ti3 pairs at 3.52 Å and in half of the Ti1–Ti3 pairs at 3.68 Å. An element's sites are numbered as they come in the structure. The real crystal's pattern can be another.", "It isn't an altermagnet, since a translation takes one spin's atoms to the other's, which makes the two spins' bands the same at every k-point. None of the orders that were searched is one.", "The remaining notes are on the crystal's structure and ground state.", "The crystal lies 35 meV per atom above another structure of this formula, one from OQMD in space group P2_1/m.", "The magnetic order is undecided, since the lowest states are too close to rank with confidence.", "In its magnetic order, a distortion strains the crystal by up to 0.5% and shifts atoms by up to 0.08 Å, which is averaged out in the structure that is given."]}}